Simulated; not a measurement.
{"formula": "Na3Mn2CrS6", "space_group": "C2/m", "property": "orbital make-up of the electronic states", "method": {"name": "r²SCAN, with Löwdin's projections of the states", "program": "our DFT code", "known_error": "In our tests on 61 crystals, our DFT code and VASP agreed within 0.05 eV on a centre and 1 point on a share nine times in ten, but another choice of orbitals often changes a share by 10 to 60% of itself, and typically moves a centre by 0.1 eV, or by 0.3 for an early metal's d and 0.7 for a metal's p."}, "notes": ["Our DFT code projects the states on free atoms' orbitals, made orthogonal by Löwdin's method, and our own script averages over energy, so counts and shares are approximate.", "A shell's centre is the mean energy of the middle 80% of its filled states, over all its element's atoms, and its marks are the means around their 10% and 90% points. Its count includes its share of the bonds, so a formally empty shell has one too.", "Energies are from the valence-band top, and states are counted down to −12 eV, or −17 for Cr 3d and S 3p. A shell may have gaps between its marks, so its centre is a mean and needn't be a level. Weight in a distant band can pull a mark far out, and the centre too.", "The shares of the highest filled and the lowest empty state are means over any states that are degenerate with them. Those within 0.3 eV can differ, since a flatter band nearby can outweigh that state.", "The rest of the states lies in shells that aren't named, such as most elements' outer s, or in no orbital, as between the atoms. Most metals' empty p shells aren't projected on, so their neighbours' counts and shares take in part of that weight.", "The remaining notes are on the crystal's structure and ground state.", "r²SCAN can choose the wrong magnetic order, or give one to a crystal that really has none."], "caution": "The crystal's structure or ground state is in some doubt; see the notes after the results.", "values": {"filled_shells": {"Mn 3d": {"electrons_per_atom": 5.2, "centre_eV": -3.29, "lower_mark_eV": -4.7, "upper_mark_eV": -1.4}, "Cr 3d": {"electrons_per_atom": 4.7, "centre_eV": -2.34, "lower_mark_eV": -5.4, "upper_mark_eV": -1.0}, "S 3p": {"electrons_per_atom": 4.9, "centre_eV": -2.98, "lower_mark_eV": -4.8, "upper_mark_eV": -1.1}}, "shares_within_0.3_eV_of_the_valence_band_top_percent": {"S 3p": 61, "Mn 3d": 29, "Cr 3d": 5, "the rest": 5}, "shares_within_0.3_eV_of_the_conduction_band_bottom_percent": {"S 3p": 53, "Mn 3d": 35, "Cr 3d": 3, "the rest": 9}, "shares_of_the_highest_filled_state_percent": {"S 3p": 64, "Mn 3d": 25, "Cr 3d": 7, "the rest": 3}, "shares_of_the_lowest_empty_state_percent": {"S 3p": 44, "Mn 3d": 35, "Cr 3d": 8, "the rest": 13}}, "structure": {"cell": {"a": 6.409, "b": 10.521, "c": 6.881, "beta": 109.4}, "sites": [["Na", "2a", 0, 0, 0], ["Na", "4g", 0, 0.3322, 0], ["Mn", "4h", 0, 0.1696, 0.5], ["Cr", "2d", 0, 0.5, 0.5], ["S", "4i", 0.2306, 0, 0.6911], ["S", "8j", 0.2186, 0.3329, 0.7103]], "relaxed_in": "r²SCAN", "starting_structure": "a calculated one from the Alexandria database"}, "ground_state": {"method": "r²SCAN", "program": "our DFT code", "energy_above_hull_meV_per_atom": 22, "magnetic_order": "antiferromagnetic"}, "notes_on_the_results": {"notes": ["The remaining notes are on the crystal's structure and ground state.", "In its magnetic order, a distortion strains the crystal by up to 0.4% and shifts atoms by up to 0.03 Å, which is averaged out in the structure that is given.", "Calculated moments can open a gap as narrow as this crystal's in one that is really a metal, as r²SCAN's do in TaSe₂, though a real gap may also be wider."]}, "run_times": {"this_property": ["Our DFT code, r²SCAN single point with density of states (24 atoms, 60 k-points, 480-point k-mesh for the density of states, spin-polarised): 3.3 min on 16 vCPUs (Intel Xeon)."]}}